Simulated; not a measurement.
{"formula": "NaLiAl2Te4", "space_group": "I-4", "property": "relaxed structure and formation energy", "method": {"name": "r²SCAN+rVV10", "program": "dft"}, "notes": ["A learned potential took the relaxation's first steps, and DFT finished it. No distortion of lower symmetry was looked for, except any that an order of spins or orbitals brings, so the crystal may be unstable against one.", "The values with spin–orbit coupling rest on a further run, with no atom moved. All the others leave it out.", "The hull is built from a list of measured and predicted phases of these elements, in the same method. Most of those were relaxed by a learned potential and then loosely by DFT, which in a few left the potential's cell as it was.", "A label such as Al1 counts that element's sites, in the structure's order.", "The formation energy is relative to bcc Na, bcc Li, fcc Al and trigonal Te.", "Our list of phases has no other structure of this formula, so none was compared.", "The gap in r²SCAN+rVV10 is typically 20 to 30% too narrow, by our tests.", "With spin–orbit coupling a gap in r²SCAN+rVV10 is usually too narrow, so it needn't be nearer the real one than the gap without."], "structure": {"cell": {"a": 6.75, "c": 11.151}, "sites": [["Na", "2a", 0, 0, 0], ["Li", "2c", 0, 0.5, 0.25], ["Al", "2b", 0, 0, 0.5], ["Al", "2d", 0, 0.5, 0.75], ["Te", "8g", 0.2123, 0.2387, 0.632]], "relaxed_in": "r²SCAN+rVV10", "before_relaxation": {"source": "a calculated one from the Open Quantum Materials Database", "space_group": "I-4", "cell": {"a": 6.746, "c": 11.512}, "sites": [["Na", "2a", 0, 0, 0], ["Li", "2c", 0, 0.5, 0.25], ["Al", "2b", 0, 0, 0.5], ["Al", "2d", 0, 0.5, 0.75], ["Te", "8g", 0.2131, 0.2381, 0.6321]]}}, "values": {"formation_energy_eV_per_atom": -0.798, "energy_above_hull_meV_per_atom": 21, "cohesive_energy_eV_per_atom": 3.33, "band_gap_eV": 2.8, "gap_is_direct": true, "least_direct_gap_eV": 2.8, "density_g_per_cm3": 3.88, "volume_Å3_per_atom": 31.76, "magnetic_order": "none", "formation_energy_with_spin_orbit_eV_per_atom": -0.79, "band_gap_with_spin_orbit_eV": 2.6, "least_direct_gap_with_spin_orbit_eV": 2.6, "dimensions_of_bonding": 3, "is_polar": false, "nearest_neighbours_Å": {"Al–Te": 2.61, "Li–Te": 2.85, "Na–Te": 3.01}, "neighbours": {"Na": "4 Te at 3.01 Å [NaTe₄ tetrahedron, angles 104 to 121°]", "Li": "4 Te at 2.85 Å [LiTe₄ tetrahedron, angles 102 to 125°]", "Al1": "4 Te at 2.61 Å [AlTe₄ tetrahedron]", "Al2": "4 Te at 2.63 Å [AlTe₄ tetrahedron, angles 105 to 120°]", "Te": "2 Al at 2.61 and 2.63 Å, 1 Li at 2.85 Å and 1 Na at 3.01 Å"}, "lowest_mixture_of_other_formulas": [{"formula": "LiAlTe2", "space_group": "I-42d", "share_of_atoms": 0.5, "formation_energy_eV_per_atom": -0.826, "structure_is_from": "the Materials Project"}, {"formula": "NaAlTe2", "space_group": "I4/mcm", "share_of_atoms": 0.5, "formation_energy_eV_per_atom": -0.811, "structure_is_from": "the Materials Project"}], "energy_above_that_mixture_meV_per_atom": 21}, "notes_on_the_results": {"notes": ["Through its 4 Te, Na shares corners with 4 Li and 8 Al. Through its 4 Te, Li shares corners with 4 Na and 8 Al. Through its 4 Te, each Al shares corners with 4 Na, 4 Li and 4 Al (Al–Te–Al 113°).", "No moments survive from a start with parallel spins.", "The band gap is direct, at Γ."], "on_the_method": {"known_error": "On compounds with a large volume per atom in our tests, it missed measured formation enthalpies by 0.06 eV per atom and volumes by 1.7% on average. Its competing phases and elements may have used any of our builds. Put on one zero, their energies agreed within 0.13 meV per atom in nine of ten, but about one magnetic run in fifty ended in another state."}}, "run_times": {"relaxation_and_ground_state": ["The learned potential PET-MAD, first guess at the structure, which DFT may not use (8 atoms): 9 s on 4 vCPUs (AMD EPYC).", "r²SCAN+rVV10 single point, 3 runs (8 atoms): from 5 s (3×3×3 k-mesh) to 21 s (32 k-points, spin-polarised) on 4 vCPUs (Intel Xeon), summing to 37 s.", "r²SCAN+rVV10 relaxation (8 atoms, 32 k-points, 5 steps): 12 s on 4 vCPUs (Intel Xeon).", "r²SCAN+rVV10 single point with band energies, 2 runs (8 atoms, 32 k-points): 13 s (bands at 22 k-points) and 21 s (bands at 53 k-points) on 4 vCPUs (Intel Xeon).", "r²SCAN+rVV10+SOC single point with band energies, 2 runs (8 atoms, 3×3×3 k-mesh): 4 s (with a search for the band edges over many further k-points) and 8 s (bands at 9 k-points) on 16 vCPUs.", "Together these used 9.3 vCPU-minutes."]}}